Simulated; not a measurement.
{"material": "amorphous P₁₂Se₈₈", "nominal_atomic_percent": {"P": 12.0, "Se": 88.0}, "how_its_cells_were_made": "A learned potential (a NEP) cooled 6 melts of about 100 atoms (starting temperature 1200 K) at 0.7 K/ps, under 0.3 GPa, and another, PET-MAD, annealed them. VASP, in r²SCAN+rVV10 without spin, then relaxed each glass's atoms and volume at 0 K. The melts were cooled under a load, which was chosen to bring six trial glasses near their measured densities. So fast a quench leaves more disorder than a real glass has, and the composition may really crystallise or unmix.", "cell": "Number 1 of 6. One cell's values scatter about the glass's.", "atoms_in_the_cell": {"P": 12, "Se": 88}, "structure": {"method": "A learned potential's quench, last relaxed in r²SCAN+rVV10 by our DFT code.", "cubic_cell_side_angstrom": 14.493, "positions_angstrom": {"P": [[4.52, 4.18, 7.07], [10.19, 2.52, 2.55], [4.59, 10.25, 1.87], [3.76, 3.18, 13.61], [0.64, 2.19, 12.76], [8.78, 10.04, 13.29], [5.38, 7.45, 7.8], [9.01, 6.76, 13.94], [7.02, 13.36, 12.84], [8.91, 11.73, 10.37], [11.03, 0.14, 0.05], [6.0, 5.36, 13.54]], "Se": [[12.45, 6.27, 7.31], [10.68, 7.95, 4.47], [14.19, 12.85, 1.22], [14.26, 4.41, 3.64], [3.57, 2.15, 10.0], [1.66, 1.3, 8.79], [7.02, 10.5, 4.62], [2.34, 4.91, 13.23], [2.79, 14.38, 2.47], [3.96, 2.33, 5.88], [1.82, 10.84, 9.89], [5.24, 10.5, 14.13], [2.56, 7.82, 0.2], [8.79, 1.2, 3.74], [13.57, 13.7, 5.34], [9.65, 9.67, 11.2], [1.1, 8.96, 11.09], [8.57, 12.05, 3.87], [8.06, 12.53, 1.57], [5.69, 8.92, 9.51], [0.06, 7.15, 7.9], [4.63, 4.61, 0.73], [13.91, 6.31, 1.12], [14.33, 11.01, 14.27], [12.44, 11.09, 12.82], [12.68, 12.11, 10.74], [10.37, 7.36, 1.08], [12.39, 13.9, 7.36], [0.83, 10.62, 4.7], [1.79, 6.11, 6.64], [7.97, 4.92, 0.18], [5.99, 1.19, 1.24], [13.63, 10.82, 7.32], [7.51, 8.61, 3.27], [0.67, 14.32, 10.22], [3.13, 11.48, 13.58], [3.57, 3.7, 3.94], [4.94, 13.68, 1.92], [13.9, 2.66, 0.19], [1.34, 14.39, 0.57], [10.44, 6.48, 12.23], [11.03, 8.06, 6.78], [10.93, 1.26, 7.1], [10.36, 9.7, 0.4], [2.42, 9.67, 1.81], [9.77, 2.02, 0.34], [10.41, 12.91, 1.38], [5.33, 14.46, 7.94], [0.39, 7.71, 13.94], [4.32, 8.89, 6.37], [12.05, 9.59, 3.47], [2.78, 13.26, 5.57], [12.1, 1.42, 3.21], [11.09, 2.96, 10.47], [1.48, 10.36, 7.55], [13.59, 1.07, 11.52], [2.52, 7.27, 10.33], [1.6, 3.12, 2.86], [3.65, 12.8, 7.71], [7.61, 7.44, 7.23], [5.31, 8.18, 2.48], [10.03, 4.58, 2.96], [12.62, 10.18, 9.31], [8.23, 0.6, 12.0], [2.97, 7.41, 5.11], [1.06, 0.42, 5.54], [14.26, 8.77, 3.78], [11.85, 3.09, 8.25], [10.34, 14.14, 12.42], [7.55, 5.99, 5.41], [5.7, 3.45, 12.31], [8.8, 13.06, 7.34], [5.04, 0.05, 12.64], [12.74, 4.68, 14.42], [3.31, 4.26, 9.01], [6.47, 3.63, 8.1], [7.35, 8.27, 13.6], [12.93, 2.9, 4.82], [8.88, 3.72, 10.52], [6.73, 11.87, 11.06], [8.99, 6.09, 10.43], [7.94, 3.79, 6.29], [6.7, 2.17, 3.25], [3.69, 12.79, 11.76], [8.52, 10.9, 8.27], [6.83, 13.7, 6.27], [0.74, 4.14, 11.63], [4.65, 7.61, 11.21]]}}, "density": {"method": "The volume that VASP's r²SCAN+rVV10 gave after the learned potential's quench.", "known_error": "It was about 4% under the measured density in 32 chalcogenide glasses and films.", "g_per_cm3": 3.99}, "thermal_conductivity": {"method": "Calculated by the harmonic theory of Allen and Feldman, in r²SCAN+rVV10 without spin, by our plane-wave PAW DFT code. That relaxed the cell's atoms again at its volume, to 0.003 eV/Å, and found its force constants by perturbation theory, at 300 eV and Γ. They were interpolated to 4×4×4 wavevectors, with the long-ranged forces of the Born charges. A mode's diffusivity sums its couplings to the others by the heat flux, and we gave that sum's delta function a Gaussian's standard deviation of 0.37 meV, which is four spacings of the lower half of the modes. The modes have Bose–Einstein statistics, and the structure is frozen at every temperature. Anharmonicity, the long free paths of sound waves, any electrons' heat and a film's interfaces are left out.", "known_error": "It usually reads low, and it failed its check on changes. For about 35 chalcogenide glasses and films at room temperature, it gave a median of about 0.75 of the measured value, and 0.6 to 1.15 for eight in ten. Most bulk selenides read about 0.7, as did Ge₂Sb₂Te₅, the best-measured film, while one laboratory's films and two Te-rich glasses mostly read high. It followed the changes among bulk Ge–Ga–Se glasses, but among like tellurides it did worse than assuming none. Other temperatures are unchecked, and many such glasses soften or crystallise below 600 K.", "at_300_k_w_per_m_k": 0.131, "along_x_y_and_z_at_300_k_w_per_m_k": [0.148, 0.127, 0.118], "by_temperature_w_per_m_k": {"100 K": 0.122, "150 K": 0.127, "200 K": 0.129, "250 K": 0.13, "300 K": 0.131, "400 K": 0.132, "500 K": 0.132, "600 K": 0.132}}, "dielectric_response": {"method": "Perturbation theory in r²SCAN+rVV10 by our DFT code, on one shifted k-point, with the ions' part from the harmonic modes at Γ. One soft mode can dominate that part in a cell.", "known_error": "These weren't checked against measurements, and defect levels in a quenched cell's gap can inflate them. In 99 chalcogenide cells the electronic constant was a median 6% above that of a method in VASP, and the static one 9%. In this cell, the program warned that the k-points may be too few for this response.", "electronic_dielectric_constant": 7.84, "static_dielectric_constant": 10.3, "mean_born_charges_e": {"P": 1.29, "Se": -0.18}}, "run_times": ["r²SCAN+rVV10 relaxation, perturbation theory with a field and Allen–Feldman sums in our DFT code (100 atoms): 1,105 s on 16 vCPUs (AMD EPYC)."]}